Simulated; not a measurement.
{"formula": "Yb2O2Se", "space_group": "P-3m1", "property": "Bader charges", "method": {"name": "r²SCAN, with Bader's analysis of the density", "program": "our DFT code", "known_error": "In our tests on over 100 crystals, our DFT code's and VASP's mean charges of an element differed by 0.01 e in the median, and by about 0.3 e at most, in perchlorates, where our DFT code's match a calculation with all the electrons."}, "notes": ["A Bader charge is not an oxidation state: in a salt it's usually smaller, and in an alloy it also counts how the atoms share the space.", "Our own script averages the atoms' charges, and gives any maximum of the density on a bond between two like atoms of a non-metal or metalloid to those atoms.", "Electrons between the atoms, as in an electride, count as an atom's unless the density has a maximum there.", "The values leave out spin–orbit coupling.", "The remaining notes are on the crystal's structure and ground state.", "r²SCAN binds trivalent Yb too weakly, by about 0.6 eV for each Yb atom beyond its usual error, and divalent YbCl₂ by 0.4, in our tests against measurement. It also puts Yb's filled 4f levels too high, which narrows the gap of a compound of divalent Yb or closes it.", "r²SCAN can give a metal moments that are too large, or that the real one lacks, and can choose the wrong order."], "caution": "The crystal's structure or ground state is in some doubt; see the notes after the results.", "values": {"mean_charges_e": {"Yb": 2.0, "O": -1.4, "Se": -1.2}, "mean_basin_volumes_Å3": {"Yb": 13.2, "O": 13.8, "Se": 29.0}}, "structure": {"cell": {"a": 3.748, "c": 6.832}, "sites": [["Yb", "2d", "1/3", "2/3", 0.2958], ["O", "2d", "1/3", "2/3", 0.6255], ["Se", "1a", 0, 0, 0]], "relaxed_in": "r²SCAN", "starting_structure": "a measured one from the Crystallography Open Database"}, "ground_state": {"method": "r²SCAN", "program": "our DFT code", "energy_above_hull_meV_per_atom": 0, "magnetic_order": "ferromagnetic", "kind_of_order_is_decided_in_this_method": false}, "notes_on_the_results": {"notes": ["The remaining notes are on the crystal's structure and ground state.", "The magnetic order is undecided, since the lowest states are too close to rank with confidence.", "With an open 4f shell on Yb, the crystal may really have a gap: in our tests r²SCAN left none in NaYbS₂, to which HSE06 gave 2.2 eV."]}, "run_times": {"this_property": ["Our DFT code, r²SCAN single point with Bader charges (5 atoms, 1,352 k-points, spin-polarised): 44 s on 4 vCPUs (AMD EPYC)."]}}